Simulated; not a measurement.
{"formula": "V12AuAl3", "space_group": "Pmmm", "property": "Bader charges", "method": {"name": "r²SCAN, with Bader's analysis of the density", "program": "our DFT code", "known_error": "In our tests on over 100 crystals, our DFT code's and VASP's mean charges of an element differed by 0.01 e in the median, and by about 0.3 e at most, in perchlorates, where our DFT code's match a calculation with all the electrons."}, "notes": ["Sites are numbered by element in the order of the structure's list, and are given only where an element's atoms differ by 0.05 e or more.", "A Bader charge is not an oxidation state: in a salt it's usually smaller, and in an alloy it also counts how the atoms share the space.", "Our own script averages the atoms' charges, and gives any maximum of the density on a bond between two like atoms of a non-metal or metalloid to those atoms.", "Electrons between the atoms, as in an electride, count as an atom's unless the density has a maximum there.", "The values leave out spin–orbit coupling.", "The remaining notes are on the crystal's structure and ground state.", "r²SCAN can give a metal moments that are too large, or that the real one lacks, and can choose the wrong order."], "caution": "The crystal's structure or ground state is in some doubt; see the notes after the results.", "structure": {"cell": {"a": 4.808, "b": 4.859, "c": 9.624}, "sites": [["V", "2i", 0.2483, 0, 0], ["V", "2j", 0.2595, 0, 0.5], ["V", "2r", 0, 0.5, 0.1248], ["V", "2r", 0, 0.5, 0.3707], ["V", "4v", 0.5, 0.2472, 0.2533], ["Au", "1f", 0.5, 0.5, 0], ["Al", "1h", 0.5, 0.5, 0.5], ["Al", "2q", 0, 0, 0.2507]], "relaxed_in": "r²SCAN", "starting_structure": "a calculated one from the Alexandria database"}, "values": {"mean_charges_e": {"V": 0.27, "Au": -2.06, "Al": -0.41}, "charges_of_unlike_sites_e": {"V1": 0.38, "V2": 0.17, "V3": 0.43, "V4": 0.14, "V5": 0.26}, "mean_basin_volumes_Å3": {"V": 13.1, "Au": 22.5, "Al": 15.1}}, "ground_state": {"method": "r²SCAN", "program": "our DFT code", "energy_above_hull_meV_per_atom": 64, "magnetic_order": "antiferromagnetic"}, "notes_on_the_results": {"notes": ["The remaining notes are on the crystal's structure and ground state.", "In its magnetic order, a distortion shifts atoms by up to 0.01 Å, which is averaged out in the structure that is given."]}, "run_times": {"this_property": ["Our DFT code, r²SCAN single point with Bader charges (32 atoms, 224 k-points, spin-polarised): 5.7 min on 16 vCPUs (AMD EPYC)."]}}